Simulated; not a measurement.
{"material": "amorphous SiO₂/largely crystalline HfO₂ with an oxide layer of Mg, at 3.6×10¹⁴ cations/cm²", "family": "thinner and thicker dipole layers between amorphous silica and largely crystalline hafnia", "design": {"dopant": "Mg", "codopant": null, "share": 50, "cations": 4}, "added_cations_1e14_per_cm2": {"Mg": 3.63}, "method": "Learned potentials made this structure. NEP89 quenched the two films, and PET-MAD relaxed them, and then, with every mass set to 25 u, melted the middle of the stack at 5000 K, held it at 3200 K for 4.5 ps, cooled it to 1400 K in 9 ps and then to 100 K, and relaxed it. r²SCAN at 500 eV (PAW, Γ point, dipole correction) then relaxed it for up to 12 steps, towards 0.12 eV/Å. Atoms tagged 0 stayed where the potentials put them, and those tagged 2 moved as one body. The undoped stacks' and crystalline oxides' values were calculated beforehand in the DFT code, with the same PAW files. A threshold shift is the vacuum step of a blank, which is the same stack with a layer of HfO₂, less this stack's. The blank's layer has as many cations as this one. What HSE06 adds to the blank is taken from a blank with eight. No cell was tested for whether bonds still join the silica to the hafnia.", "check_against_measurements": "At this dose the method failed its check. With La, Al and Y, mean shifts from the blank were 0.165 V off, where predicting no shift gives 0.166, though the three came out in the measured order. From the stack with no layer, which wasn't the check's zero, they were 0.05 V off. The measured values were interpolated or scaled from other doses, and the other elements and quantities are unchecked at this one. Measured with Mg alone, in other stacks: −0.2 V (Ritzenthaler et al., ICICDT 2015) and −0.5 V (Sato et al., VLSI Symposium 2008), both at unknown doses.", "limits": "There is no silicon channel, gate metal or fixed charge, and the layer was put at the interface by hand. The potentials have no explicit long-range electrostatics. PET-MAD's energies favour large dipoles more than r²SCAN's do, so it probably exaggerates differences between layers. The slab's free faces can set its gap. The melt's height is fixed by an assumed volume for each oxide, which the added thickness mostly repeats.", "note": "This is one small glass. Its step scatters from glass to glass by 0.6 to 1.2 V, depending on the layer, so only the mean of many is a prediction. A state's shares are as the DFT code divides it among the atoms, and another division would give other shares.", "zero_of_the_shifts": "The blank only adds HfO₂ to HfO₂, which should shift nothing, yet its vacuum step lies 0.21 ± 0.05 V from that of the stack with no layer, for an unknown cause. So the zero of these shifts is unsure by about that much, and those from the blank were mostly more negative than the measured ones.", "threshold_shift_of_all_cells_V": {"mean": -0.235, "standard_error": 0.078, "cells": 127, "mean_from_the_stack_with_no_layer": -0.021}, "r2SCAN": {"vacuum_step_hafnia_less_silica_eV": -0.549, "slab_gap_eV": 4.187, "highest_filled_state_shares": {"O": 0.93, "Si": 0.0, "Hf": 0.05, "Mg": 0.01}, "lowest_empty_state_shares": {"O": 0.54, "Si": 0.07, "Hf": 0.34, "Mg": 0.04}, "threshold_shift_V": -1.111, "largest_force_left_eV_per_angstrom": 0.325, "dopants": {"Mg": {"effective_coordination_number": 4.07, "oxygen_bond_angstrom": 2.011, "share_of_its_oxygens_on_Si": 0.62, "share_of_its_oxygens_on_Hf": 0.75}}, "Si_O_Si_bridges": 40, "oxygens_on_one_Si": 16, "O_O_bonds": 0}, "structure_from_the_learned_potentials": {"cell_angstrom": [10.5, 10.5, 27.0], "elements": "O Si O O O O Si O O O Si O O O Si O O Si O Si O Si O O O Si O Si Si O Si Si O O O O Si O O O O O Si O O O O O Si Si Si Si O O O O O O O O Si O O Si Si Si O O Si O Si O O Hf O Hf Hf Hf Hf O Hf O Hf Hf O O Hf O Hf O Hf O Hf O O Hf O O O Hf O Hf O O O O O O O O O O Hf O O O O O O O O O O O Hf Hf Hf O Hf O O Hf O O O O Hf O Hf O Hf O O O Mg O Mg O Mg O Mg O", "tags": "01010000100110100100010101110100001000111101111011010101101111101001001111221122122112121211222211111221222112212122211112221221111212111222212111111111", "positions_angstrom": [[2.121, 7.28, 5.153], [6.796, 8.527, 9.815], [10.264, 1.556, 7.888], [3.24, 4.693, 16.006], [2.691, 8.242, 7.643], [8.355, 8.876, 6.708], [4.831, 10.38, 6.037], [0.05, 10.174, 5.928], [7.691, 1.958, 18.114], [6.27, 8.581, 8.276], [0.687, 0.964, 6.665], [3.329, 9.089, 11.626], [1.391, 2.425, 9.838], [10.127, 7.461, 5.524], [0.641, 7.045, 13.045], [0.096, 8.623, 7.94], [5.405, 4.219, 6.303], [5.236, 6.068, 10.056], [1.073, 3.748, 7.493], [0.381, 2.865, 8.648], [3.674, 9.359, 5.459], [9.137, 3.624, 10.961], [3.021, 3.514, 5.63], [6.554, 6.98, 10.437], [0.8, 4.905, 5.169], [4.097, 5.934, 15.457], [4.419, 5.677, 13.825], [3.651, 1.865, 12.841], [0.868, 6.426, 5.737], [5.165, 5.014, 11.254], [1.425, 3.586, 5.918], [3.498, 0.993, 8.26], [4.831, 1.484, 5.563], [4.603, 10.494, 7.629], [8.309, 8.8, 10.012], [6.742, 6.724, 6.546], [9.913, 8.779, 6.478], [4.023, 2.496, 7.862], [3.28, 0.739, 9.819], [2.048, 6.994, 12.23], [9.144, 0.157, 12.39], [8.678, 4.958, 11.729], [6.857, 8.356, 6.79], [3.91, 6.983, 10.198], [7.641, 8.382, 13.676], [9.748, 3.744, 9.473], [5.996, 3.606, 13.243], [1.055, 6.288, 7.356], [2.703, 7.723, 10.94], [4.769, 4.501, 12.751], [1.317, 7.613, 8.246], [6.49, 9.261, 14.394], [0.813, 2.128, 5.515], [0.32, 5.582, 13.574], [2.126, 0.716, 7.407], [4.792, 0.942, 12.051], [2.268, 1.301, 12.214], [6.137, 9.443, 5.794], [8.118, 2.316, 11.089], [1.472, 7.643, 9.863], [4.785, 9.831, 11.891], [10.106, 2.92, 12.216], [3.257, 7.325, 15.626], [5.452, 5.758, 6.916], [8.888, 1.738, 12.436], [3.242, 7.932, 6.125], [4.287, 6.706, 6.31], [5.832, 9.439, 10.762], [4.372, 2.923, 6.319], [5.309, 5.519, 8.523], [1.869, 1.063, 10.632], [5.122, 9.262, 13.437], [0.655, 9.822, 18.122], [5.824, 2.924, 17.814], [2.523, 3.291, 19.826], [4.273, 4.705, 20.312], [2.659, 3.593, 17.605], [9.313, 4.35, 13.877], [4.273, 9.952, 20.325], [6.027, 5.817, 20.031], [5.799, 8.047, 17.751], [9.522, 3.287, 19.83], [0.773, 4.702, 20.312], [2.598, 8.233, 17.634], [1.697, 2.13, 16.601], [2.523, 0.565, 20.029], [9.612, 8.234, 17.768], [4.272, 8.578, 21.797], [9.63, 9.389, 14.001], [7.769, 3.33, 21.784], [0.8, 0.468, 16.355], [3.55, 3.45, 12.526], [9.524, 2.036, 21.413], [2.522, 8.539, 19.842], [4.269, 3.333, 21.782], [0.774, 9.951, 20.325], [7.242, 0.237, 14.526], [0.798, 7.286, 17.553], [9.31, 9.379, 16.049], [7.457, 5.47, 16.216], [8.286, 2.41, 13.811], [7.775, 4.703, 20.315], [0.772, 6.137, 21.842], [7.746, 9.586, 18.221], [4.274, 0.894, 21.842], [6.02, 3.293, 19.828], [6.02, 8.54, 19.842], [0.702, 4.198, 18.174], [9.538, 1.513, 16.622], [0.774, 0.893, 21.843], [0.776, 3.331, 21.782], [4.388, 9.611, 18.107], [2.523, 7.284, 21.421], [4.456, 4.432, 18.283], [7.778, 6.137, 21.845], [9.523, 0.56, 20.034], [6.025, 0.565, 20.031], [7.78, 4.518, 18.098], [7.953, 5.726, 14.203], [4.198, 1.636, 14.373], [9.868, 7.824, 12.304], [9.524, 5.815, 20.027], [9.521, 8.536, 19.84], [4.273, 6.138, 21.841], [7.804, 0.424, 16.794], [7.772, 9.95, 20.327], [6.023, 2.041, 21.412], [4.136, 7.113, 18.118], [9.409, 3.26, 17.707], [4.02, 2.056, 17.777], [0.839, 8.179, 14.206], [2.524, 2.041, 21.411], [6.066, 8.998, 15.932], [2.522, 5.817, 20.026], [6.414, 3.652, 15.938], [2.566, 9.804, 16.128], [6.22, 2.172, 14.567], [7.773, 0.892, 21.847], [9.525, 7.283, 21.421], [0.773, 8.578, 21.797], [6.025, 7.286, 21.422], [7.895, 7.125, 17.329], [7.768, 8.577, 21.798], [5.594, 6.268, 16.138], [9.836, 9.395, 10.819], [0.4, 0.293, 14.425], [2.725, 8.747, 14.474], [5.958, 1.224, 16.434], [8.0, 6.788, 12.375], [0.843, 10.395, 10.52], [4.1, 0.488, 16.683], [9.249, 4.275, 15.897]]}, "structure_after_r2SCAN": {"cell_angstrom": [10.5, 10.5, 27.0], "elements": "O Si O O O O Si O O O Si O O O Si O O Si O Si O Si O O O Si O Si Si O Si Si O O O O Si O O O O O Si O O O O O Si Si Si Si O O O O O O O O Si O O Si Si Si O O Si O Si O O Hf O Hf Hf Hf Hf O Hf O Hf Hf O O Hf O Hf O Hf O Hf O O Hf O O O Hf O Hf O O O O O O O O O O Hf O O O O O O O O O O O Hf Hf Hf O Hf O O Hf O O O O Hf O Hf O Hf O O O Mg O Mg O Mg O Mg O", "tags": "01010000100110100100010101110100001000111101111011010101101111101001001111221122122112121211222211111221222112212122211112221221111212111222212111111111", "positions_angstrom": [[2.121, 7.28, 5.153], [6.824, 8.444, 9.789], [10.264, 1.556, 7.888], [3.203, 4.386, 15.688], [2.691, 8.242, 7.643], [8.355, 8.876, 6.708], [4.831, 10.38, 6.037], [0.05, 10.174, 5.928], [7.699, 1.611, 17.816], [6.27, 8.581, 8.276], [0.687, 0.964, 6.665], [3.45, 9.026, 11.262], [1.355, 2.428, 9.852], [10.127, 7.461, 5.524], [0.467, 6.727, 12.891], [0.096, 8.623, 7.94], [5.405, 4.219, 6.303], [5.159, 5.944, 10.068], [1.073, 3.748, 7.493], [0.381, 2.865, 8.648], [3.674, 9.359, 5.459], [8.949, 3.41, 10.733], [3.021, 3.514, 5.63], [6.37, 6.971, 10.489], [0.8, 4.905, 5.169], [4.038, 5.667, 15.187], [4.392, 5.491, 13.557], [3.571, 1.702, 12.753], [0.868, 6.426, 5.737], [5.262, 4.753, 11.106], [1.425, 3.586, 5.918], [3.498, 0.993, 8.26], [4.831, 1.484, 5.563], [4.603, 10.494, 7.629], [8.366, 8.451, 9.899], [6.742, 6.724, 6.546], [9.913, 8.779, 6.478], [4.023, 2.496, 7.862], [3.264, 0.772, 9.807], [1.97, 7.266, 12.369], [9.134, -0.098, 12.156], [8.424, 4.687, 11.527], [6.857, 8.356, 6.79], [3.717, 6.619, 10.307], [7.553, 8.037, 13.41], [9.651, 3.7, 9.323], [5.938, 3.332, 13.08], [1.055, 6.288, 7.356], [2.673, 7.656, 10.935], [4.754, 4.261, 12.57], [1.317, 7.613, 8.246], [6.457, 8.961, 14.14], [0.813, 2.128, 5.515], [0.312, 5.159, 12.984], [2.126, 0.716, 7.407], [4.772, 0.861, 11.959], [2.183, 1.133, 12.156], [6.137, 9.443, 5.794], [8.014, 2.036, 10.79], [1.426, 7.588, 9.87], [4.834, 9.765, 11.719], [9.976, 2.681, 11.918], [3.167, 7.035, 15.35], [5.452, 5.758, 6.916], [8.801, 1.462, 12.133], [3.242, 7.932, 6.125], [4.287, 6.706, 6.31], [6.022, 9.538, 10.679], [4.372, 2.923, 6.319], [5.309, 5.519, 8.523], [1.812, 1.008, 10.565], [5.138, 9.104, 13.194], [0.583, 9.499, 17.832], [5.794, 2.547, 17.525], [2.507, 2.912, 19.513], [4.257, 4.326, 19.999], [2.644, 3.224, 17.271], [9.256, 4.056, 13.596], [4.257, 9.573, 20.013], [6.011, 5.438, 19.719], [5.794, 7.694, 17.462], [9.506, 2.908, 19.517], [0.757, 4.324, 19.999], [2.602, 7.86, 17.375], [1.706, 1.735, 16.267], [2.506, 0.186, 19.717], [9.603, 7.89, 17.472], [4.256, 8.199, 21.484], [9.481, 9.046, 13.773], [7.753, 2.951, 21.472], [0.764, 0.094, 16.069], [3.488, 3.272, 12.361], [9.508, 1.657, 21.101], [2.506, 8.16, 19.529], [4.253, 2.954, 21.47], [0.758, 9.572, 20.013], [7.317, -0.114, 14.265], [0.781, 6.94, 17.315], [9.269, 9.122, 15.804], [7.421, 5.142, 15.939], [8.218, 2.123, 13.518], [7.759, 4.324, 20.003], [0.756, 5.758, 21.53], [7.719, 9.23, 17.932], [4.257, 0.515, 21.53], [6.004, 2.914, 19.515], [6.004, 8.161, 19.53], [0.695, 3.808, 17.852], [9.52, 1.205, 16.227], [0.758, 0.514, 21.531], [0.76, 2.952, 21.47], [4.378, 9.247, 17.807], [2.507, 6.905, 21.108], [4.445, 4.059, 17.954], [7.762, 5.758, 21.533], [9.507, 0.181, 19.722], [6.009, 0.186, 19.719], [7.78, 4.172, 17.796], [7.953, 5.465, 13.962], [4.119, 1.44, 14.266], [9.825, 7.597, 12.077], [9.508, 5.436, 19.715], [9.505, 8.157, 19.528], [4.257, 5.759, 21.528], [7.789, 0.085, 16.525], [7.756, 9.571, 20.015], [6.007, 1.662, 21.1], [4.138, 6.742, 17.824], [9.392, 2.918, 17.384], [3.993, 1.684, 17.477], [0.341, 7.48, 14.314], [2.508, 1.662, 21.099], [6.064, 8.678, 15.666], [2.506, 5.438, 19.714], [6.416, 3.304, 15.678], [2.51, 9.432, 15.934], [6.187, 1.842, 14.314], [7.757, 0.513, 21.534], [9.508, 6.904, 21.108], [0.757, 8.199, 21.484], [6.009, 6.907, 21.11], [7.879, 6.786, 17.032], [7.752, 8.198, 21.486], [5.555, 5.946, 15.85], [9.906, 9.17, 10.622], [0.664, -0.442, 14.096], [2.162, 8.373, 14.325], [5.94, 0.86, 16.141], [7.86, 6.519, 12.13], [0.813, 10.338, 10.316], [4.059, 0.126, 16.362], [9.24, 3.961, 15.588]]}, "run_times": ["melt and quench of 2 cells with the learned potential PET-MAD, 64 runs (152 atoms): 2,771 to 5,399 s each on 4 vCPUs (AMD EPYC, Intel Xeon).", "r²SCAN relaxation, 128 runs (152 atoms): 72 to 537 s each on 16 vCPUs (AMD EPYC, Intel Xeon).", "HSE06 single point, 4 runs (152 atoms): 340 to 747 s each on 16 vCPUs (AMD EPYC, Intel Xeon)."]}